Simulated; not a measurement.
{"formula": "BaTeO3", "space_group": "P2_1/c", "property": "refractive index and optical absorption", "method": {"name": "r²SCAN+rVV10 by independent particles, moved to HSE06's gap, without excitons, local fields, phonons or spin–orbit coupling", "program": "dft", "known_error": "In our tests on 54 crystals with direct gaps over 1.2 eV, it missed the refractive index measured below the gap by 3% on average, while Abbe numbers were about a quarter too high, and absorption near the edge was often only half the measured."}, "notes": ["If p, d or f levels of Te form a band edge, spin–orbit coupling mixes them, which can brighten a weak or forbidden transition, though not one that parity forbids.", "Coordinates of k are in the reciprocal axes of the conventional cell.", "The remaining notes are on the crystal's structure and ground state.", "The gap in r²SCAN+rVV10 is typically 20 to 30% too narrow, by our tests."], "caution": "The crystal's structure or ground state is in some doubt; see the notes after the results.", "structure": {"cell": {"a": 6.072, "b": 6.828, "c": 8.601, "beta": 93.73}, "sites": [["Ba", "4e", 0.1256, 0.2259, 0.1709], ["Te", "4e", 0.3698, 0.7081, 0.0793], ["O", "4e", 0.1054, 0.6513, 0.595], ["O", "4e", 0.3577, -0.074, 0.7693], ["O", "4e", 0.2469, 0.5096, 0.9485]], "relaxed_in": "r²SCAN+rVV10", "starting_structure": "a calculated one from the Alexandria database"}, "values": {"refractive_index_at_long_wavelengths": 1.97, "electronic_permittivity": 3.87, "refractive_index_at_589_nm": 2.01, "refractive_index_at_589_nm_by_polarisation": {"at 18° from a": 1.97, "along b": 2.01, "at 22° from c": 2.05}, "birefringence_at_long_wavelengths": 0.078, "birefringence_at_589_nm": 0.088, "abbe_number": 30, "onset_of_direct_absorption_at_1_per_μm_eV": 5.12, "onset_above_band_gap_eV": 0.04, "onset_of_direct_absorption_at_10_per_μm_eV": 5.18, "direct_absorption_at_589_nm_per_μm": 0, "efficiency_of_an_ideal_solar_cell_0.5_μm_thick_by_direct_absorption_percent": 0.0}, "ground_state": {"method": "r²SCAN+rVV10", "program": "dft", "energy_above_hull_meV_per_atom": 34, "magnetic_order": "none"}, "notes_on_the_results": {"notes": ["Every transition is moved up by 0.85 eV, which makes the least direct gap 5.08 eV, as in HSE06. That is also its band gap.", "The transition across r²SCAN+rVV10's least direct gap, at a point near k = (0.02, 0, −0.11), is weak: its Kane energy 2|p|²/m is 0.06 eV, as a mean over polarisations. The first transition at that point whose mean Kane energy is 1 eV or more lies 0.30 eV higher.", "The polarisations' onsets lie close together: their spread, from where one reaches 1 per μm to where all do, is 0.06 eV.", "Up to 12 eV, the mean ε₂, smoothed by 0.1 eV, has peaks of 4.9 at 6.5 eV, 4.2 at 7.4 eV and 4.3 at 9.7 eV.", "The onsets share the error of HSE06's gap. In our tests on crystals other than halides to which it gave 4 to 6 eV, HSE06 missed 14 measured band gaps by 0.4 eV on average, nearly always too narrow, and 28 edges of absorption by as much, either way.", "The remaining notes are on the crystal's structure and ground state.", "The crystal's relaxation moved far from the starting structure.", "The crystal's strongest bonds, judged by their lengths, formed layers before its relaxation, and now form a three-dimensional network.", "The crystal lies 34 meV per atom above another structure of this formula, a measured one (COD 1524714) in space group P2_1/m."]}, "run_times": {"this_property": ["HSE06 single point with band energies (20 atoms, 18 k-points, bands at 9 k-points): 20 s on 16 vCPUs (AMD EPYC).", "r²SCAN+rVV10 single point with independent-particle optics (20 atoms, 48 k-points, 24-point k-mesh for the optics, 179 bands, k·p interpolation between the k-points): 81 s on 4 vCPUs (AMD EPYC).", "r²SCAN+rVV10 single point with independent-particle optics (20 atoms, 48 k-points, 1 k-point for the optics, 59 empty bands): 16 s on 16 vCPUs (AMD EPYC).", "Together these used 15 vCPU-minutes."]}}